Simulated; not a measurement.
{"formula": "ScAgAl", "space_group": "P6_3/mmc", "property": "orbital make-up of the electronic states", "method": {"name": "r²SCAN, with Löwdin's projections of the states", "program": "our DFT code", "known_error": "In our tests on 61 crystals, our DFT code and VASP agreed within 0.05 eV on a centre and 1 point on a share nine times in ten, but another choice of orbitals often changes a share by 10 to 60% of itself, and typically moves a centre by 0.1 eV, or by 0.3 for an early metal's d and 0.7 for a metal's p."}, "notes": ["Our DFT code projects the states on free atoms' orbitals, made orthogonal by Löwdin's method, and our own script averages over energy, so counts and shares are approximate.", "A shell's centre is the mean energy of the middle 80% of its filled states, over all its element's atoms, and its marks are the means around their 10% and 90% points. Its count includes its share of the bonds, so a formally empty shell has one too.", "Energies are from the Fermi level, and states are counted down to −12 eV, or −17 for Sc 3d and Al 3p. A shell may have gaps between its marks, so its centre is a mean and needn't be a level. Weight in a distant band can pull a mark far out, and the centre too.", "Densities of states are of both spins, and are converged to about 5%, except beside narrow peaks and in dips. Those at the Fermi level are averaged over about 0.1 eV, so beside a steep edge they take in its tail.", "The rest of the states lies in shells that aren't named, such as most elements' outer s, or in no orbital, as between the atoms. Most metals' empty p shells aren't projected on, so their neighbours' counts and shares take in part of that weight.", "The d shell of Sc is wide enough to take in part of the neighbours' states, so its weight in the filled states and at the Fermi level can be too high."], "caution": "The crystal's structure or ground state is in some doubt; see the notes after the results.", "values": {"filled_shells": {"Sc 3d": {"electrons_per_atom": 1.8, "centre_eV": -1.82, "lower_mark_eV": -5.6, "upper_mark_eV": -0.2}, "Ag 4d": {"electrons_per_atom": 9.7, "centre_eV": -5.62, "lower_mark_eV": -6.3, "upper_mark_eV": -4.7}, "Al 3p": {"electrons_per_atom": 2.7, "centre_eV": -2.49, "lower_mark_eV": -5.9, "upper_mark_eV": -0.6}}, "states_at_the_fermi_level_per_eV_per_atom": 0.61, "mean_states_per_eV_per_atom_in_ranges_from_the_fermi_level": {"−1.5 to 0 eV": 0.57, "−0.3 to 0 eV": 0.49, "0 to 0.3 eV": 0.88, "0 to 1.5 eV": 0.59}, "shares_at_the_fermi_level_percent": {"Sc 3d": 62, "Al 3p": 22, "Ag 4d": 6, "the rest": 11}, "states_at_the_fermi_level_per_eV_per_atom_of_its_element": {"Sc 3d": 1.13, "Ag 4d": 0.1, "Al 3p": 0.4}}, "structure": {"cell": {"a": 4.509, "c": 6.373}, "sites": [["Sc", "2a", 0, 0, 0], ["Ag", "2c", "1/3", "2/3", 0.25], ["Al", "2d", "1/3", "2/3", 0.75]], "relaxed_in": "r²SCAN", "starting_structure": "a calculated one from the Alexandria database"}, "ground_state": {"method": "r²SCAN", "program": "our DFT code", "energy_above_hull_meV_per_atom": 38, "magnetic_order": "none"}, "notes_on_the_results": {"notes": ["Within 1.5 eV of the Fermi level the density of states, per eV and atom and averaged over about 0.1 eV, is highest (1.01) at +0.25 eV. It stays above half of that from −0.13 to +0.68 eV. Within 1.5 eV of the Fermi level it is lowest (0.35) at +1.20 eV.", "The remaining notes are on the crystal's structure and ground state.", "Another structure of this formula, one from Alexandria in space group P-6m2, lies 15 meV per atom below the crystal."]}, "run_times": {"this_property": ["Our DFT code, r²SCAN single point with density of states (6 atoms, 486 k-points, 3,179-point k-mesh for the density of states): 25 s on 4 vCPUs (Intel Xeon)."]}}